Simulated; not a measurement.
{"formula": "BaCuPuS3", "space_group": "Cmcm", "property": "Bader charges", "method": {"name": "r²SCAN, with Bader's analysis of the density", "program": "our DFT code", "known_error": "In our tests on over 100 crystals, our DFT code's and VASP's mean charges of an element differed by 0.01 e in the median, and by about 0.3 e at most, in perchlorates, where our DFT code's match a calculation with all the electrons."}, "notes": ["A Bader charge is not an oxidation state: in a salt it's usually smaller, and in an alloy it also counts how the atoms share the space.", "Our own script averages the atoms' charges, and gives any maximum of the density on a bond between two like atoms of a non-metal or metalloid to those atoms.", "The values leave out spin–orbit coupling.", "The remaining notes are on the crystal's structure and ground state.", "A partly filled 5f shell has several states in r²SCAN, and a calculation can end in one that is up to 0.1 eV per atom above the lowest, with another gap and another ranking of the magnetic orders.", "r²SCAN puts the filled 5f levels of plutonium too high and the empty ones too low, so the real gap may be much wider than r²SCAN's.", "With spin–orbit coupling a gap in r²SCAN is usually too narrow, so it needn't be nearer the real one than the gap without.", "r²SCAN can choose the wrong magnetic order, or give one to a crystal that really has none."], "caution": "The crystal's structure or ground state is in some doubt; see the notes after the results.", "structure": {"cell": {"a": 4.07, "b": 13.524, "c": 10.469}, "sites": [["Ba", "4c", 0, 0.2556, 0.25], ["Cu", "4c", 0, 0.5323, 0.25], ["Pu", "4a", 0, 0, 0], ["S", "4c", 0, 0.9335, 0.25], ["S", "8f", 0, 0.3679, 0.5696]], "relaxed_in": "r²SCAN", "starting_structure": "a calculated one from the Alexandria database"}, "values": {"mean_charges_e": {"Ba": 1.49, "Cu": 0.41, "Pu": 1.78, "S": -1.23}, "mean_basin_volumes_Å3": {"Ba": 26.4, "Cu": 13.6, "Pu": 19.9, "S": 28.1}}, "ground_state": {"method": "r²SCAN", "program": "our DFT code", "energy_above_hull_meV_per_atom": 0, "magnetic_order": "ferromagnetic", "kind_of_order_is_decided_in_this_method": false}, "notes_on_the_results": {"notes": ["The remaining notes are on the crystal's structure and ground state.", "The ground state's moments on plutonium are the spins alone, without the orbital moments that spin–orbit coupling brings. The real moments on plutonium, and their order, may be quite different, or they may vanish.", "The magnetic order is undecided, since the lowest states are too close to rank with confidence.", "The gap depends on the order: in r²SCAN and on the same k-points, another state, with opposed spins and no net moment, has a gap that is 0.06 eV wider."]}, "run_times": {"this_property": ["Our DFT code, r²SCAN single point with Bader charges (12 atoms, 144 k-points, spin-polarised): 35 s on 16 vCPUs (Intel Xeon)."]}}